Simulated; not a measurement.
{"fragment": "CH3C(C)CH3", "formula": "C4H6", "face": "CoAl(110)", "about": "Part of a network of reactions for the thermal atomic layer deposition of CoAl on itself. The slab was cut from the crystal at rev-vdW-DF2's lattice (a = 2.839 Å), and is 6.2 Å thick, with its lowest 50% of atoms held and Al and Co outermost. It's the face that NiAl and RhAl have lowest in rev-vdW-DF2, and its surface energy is 5% above that of CoAl's own lowest, (210), at the middle of the film's range of chemical potentials. In rev-vdW-DF2's tests of this slab with Cl, CO and an adatom, a finer k-mesh than the energies' moved an energy of adsorption by up to 0.02 eV (0.8%), a wider cell (where the site was the same) by 0.006 eV (0.3%), and more held layers by 0.04 eV (1.9%), where the percentages are of those energies' mean size. The clean slab has no moment in rev-vdW-DF2, but r²SCAN+rVV10 has a magnetic state that is 41 meV an atom lower, which isn't used.", "method": "Plane-wave PAW DFT. rev-vdW-DF2 made the structures and vibrations, from starts that learned potentials proposed, and r²SCAN+rVV10, optB88-vdW and RPBE are single points on those structures. optB88-vdW is close kin to rev-vdW-DF2, so their agreement shows little, and RPBE has no dispersion, so it binds large fragments too weakly. A star marks what is adsorbed. Each fragment is alone in its cell on a clean face, where a film that grows is crowded and rough. Energies are electronic, with no zero-point energy unless they say so. The slab is Al32Co32, with its lowest 32 atoms held, in a cell of 0.91 nm² by 22.5 Å, with a dipole correction. Its k-mesh is 2×2 shifted for structures and 3×3 shifted for energies, which are extrapolated from a Gaussian smearing of 0.2 eV. Each energy had a search for lower electronic states. rev-vdW-DF2's also tested for a magnet, and the other methods have spin only where it found one. Free molecules and solids were relaxed in rev-vdW-DF2 too, in cells and meshes of their own, and each method has one cutoff for them and the slab. Atoms count as bonded within 1.22 times the sum of their covalent radii plus 0.1 Å, and hollows of different stacking aren't told apart. Wavenumbers are with the slab held still, so by the reduced mass the stretch of a bond to one of its atoms is too low, by up to about half where that atom is much the lighter.", "search": "The learned potential PET-MAD relaxed 112 starts, which were made by docking it at random sites. It then tried 64 changes to the lowest. Another learned potential relaxed 144 more starts. DFT relaxed 4 of the proposed structures.", "known_errors": ["Against 9 binding energies of H, O and small molecules on Ru, Rh and Ir, derived from measurements, the mean absolute error was 0.33 eV (29% of the mean size) in rev-vdW-DF2, 0.49 (43%) in r²SCAN+rVV10, 0.33 (29%) in optB88-vdW and 0.29 (25%) in RPBE. In rev-vdW-DF2, all of them were too strong. RPBE's error is mostly that of NH₃ and two alkanes, which it binds too weakly or not at all. In rev-vdW-DF2, 7 differences between them of over 0.2 eV (0.61 on average) were 25% off, and 100% had the right sign. So rev-vdW-DF2 missed our pass mark (0.2 eV and 25%, with differences under 50% off and 85% right in sign). Trends between faces are barely tested. No measured case had a halogen, a precursor or a large ligand, or was on Mo or a compound.", "A random 75 early fragments were searched again, about three times as hard and from another seed. In rev-vdW-DF2 that found a state over 0.1 eV lower (3% of a mean formation energy) in 6 of them, by at most 0.8 eV. The larger ones among them had had about 50 to 65 starts on PET-MAD, where later ones have 112."], "formation_energy_eV": {"reaction": "4 CH4(g) → CH3C(C)CH3* + 5 H2(g)", "rev-vdW-DF2": 2.72, "r²SCAN+rVV10": 2.97, "optB88-vdW": 2.77, "RPBE": 3.97, "range": "1.25 eV, 40% of their mean size (0.25 eV without RPBE)", "signs": "agree"}, "in_rev-vdW-DF2": {"bonded": "C to 2 Al and 2 Co; C to 1 Co", "bonds_to_the_slab_Å": {"C1–Co(s)": [1.78, 1.9], "C1–Al(s)": [2.45, 2.45], "C2–Co(s)": [2.32]}, "own_bonds_Å": {"C1–C2": 1.39, "C2–C3": 1.51, "C2–C7": 1.51}, "bader_charge_e": -0.79, "bader_charges_e": {"C1": -0.82, "C2": -0.05, "C3": 0.02, "C7": 0.02}, "work_function_eV": {"clean": 5.0, "with_it": 4.3}, "d_band_centre_of_the_bonded_atoms_when_clean_eV": -0.72, "largest_move_of_a_slab_atom_Å": 0.17, "wavenumbers_cm-1": "67 88 94 178 211 225 239 374 430 478 520 837 927 945 1029 1052 1136 1343 1349 1401 1407 1421 1426 1478 2906 2909 2970 2971 2993 2996", "poses_and_their_eV_above_it_on_the_structures_mesh": [["C to 2 Al and 2 Co; C to 1 Co", 0.0], ["C to 1 Al and 2 Co", 0.06]], "structure_Å": "C1 0.00 0.00 1.18; C2 -0.54 -0.75 2.22; C3 -1.74 -0.28 3.00; H4 -2.41 -1.13 3.23; H5 -1.41 0.15 3.96; H6 -2.33 0.48 2.47; C7 0.31 -1.74 3.00; H8 0.60 -1.28 3.96; H9 1.22 -2.04 2.47; H10 -0.27 -2.65 3.23; Al(s) -1.76 1.16 -0.06; Al(s) 1.68 -1.27 -0.06; Co(s) 0.71 1.00 -0.11; Co(s) -0.84 -1.19 -0.04"}, "run_times": ["a search for a fragment's poses with the learned potential PET-MAD (74 atoms): 585 s on 16 vCPUs (AMD EPYC).", "relaxations with a learned potential, and not DFT (74 atoms): 16 s on one shared H100.", "rev-vdW-DF2 relaxation of a slab, 5 runs (64 to 74 atoms): 17 to 200 s each on 16 vCPUs (AMD EPYC).", "rev-vdW-DF2 single point on a slab, with a search for lower electronic states, 4 runs (64 to 74 atoms): 11 to 413 s each on 16 vCPUs (AMD EPYC).", "r²SCAN+rVV10 single point on a slab, with a search for lower electronic states, 2 runs (64 to 74 atoms): 62 to 93 s each on 16 vCPUs (AMD EPYC).", "optB88-vdW single point on a slab, with a search for lower electronic states, 2 runs (64 to 74 atoms): 23 to 41 s each on 16 vCPUs (AMD EPYC).", "RPBE single point on a slab, with a search for lower electronic states, 2 runs (64 to 74 atoms): 15 to 32 s each on 16 vCPUs (AMD EPYC).", "rev-vdW-DF2 force constants of an adsorbate by finite differences in the DFT code, 2 runs (74 atoms): 274 to 398 s each on 16 vCPUs (AMD EPYC)."]}